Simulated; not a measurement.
{"formula": "BaAg2HfSe4", "space_group": "I222", "property": "band gap", "method": {"name": "HSE06, without phonons or spin–orbit coupling, but for the values that name the coupling", "program": "dft", "known_error": "In our tests on nine compounds of Cu with an early transition metal, HSE06 was usually too wide, by 0.3 eV on average, and in two such oxides of Ag it was within 0.25."}, "notes": ["The change that spin–orbit coupling makes to the gap is from HSE06 made self-consistent with it.", "Coordinates of k are in the reciprocal axes of the conventional cell."], "values": {"band_gap_eV": 1.46, "gap_type": "indirect", "valence_top_at": "zone-boundary point k = (0, 0, 1)", "conduction_bottom_at": "Γ", "least_direct_gap_eV": 1.84, "least_direct_gap_at": "zone-boundary point k = (0, 0, 1)", "band_gap_with_spin_orbit_eV": 1.45, "least_direct_gap_with_spin_orbit_eV": 1.84}, "structure": {"cell": {"a": 6.865, "b": 7.573, "c": 8.509}, "sites": [["Ag", "4i", 0, 0, 0.333], ["Ba", "2b", 0.5, 0, 0], ["Hf", "2d", 0, 0.5, 0], ["Se", "8k", 0.1996, 0.2998, 0.8271]], "relaxed_in": "r²SCAN+rVV10", "starting_structure": "a calculated one from the Alexandria database"}, "ground_state": {"method": "r²SCAN+rVV10", "program": "dft", "energy_above_hull_meV_per_atom": 91, "band_gap_eV": 1.0, "band_gap_with_spin_orbit_eV": 0.99, "magnetic_order": "none"}, "run_times": {"this_property": ["HSE06 single point with band energies (8 atoms, 4×4×4 k-mesh, bands at 3 k-points): 30 s on 16 vCPUs (AMD EPYC).", "HSE06 single point, 2 runs (8 atoms): 11 s (16 k-points) and 25 s (4×4×4 k-mesh) on 16 vCPUs (AMD EPYC).", "HSE06+SOC single point (8 atoms, 16 k-points): 56 s on 16 vCPUs (AMD EPYC).", "Together these used 33 vCPU-minutes."]}}